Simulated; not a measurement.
{"series": "Two layers of SnSe₂, antiparallel", "what_changes": "the biaxial strain", "about": "These values are gathered from the members' own records, and the series may have further members that aren't given here. A pair of members is compared in the methods that have both. The methods disagree on it if two put it in opposite orders, each by more than any stated margin, and it's otherwise too close to tell if one is within that margin. Signs are counted likewise. A percentage is null where the mean size is within the margin. Agreement between methods doesn't show that they're right.", "quantities": [{"quantity": "the size of the change in the potential's step between the two hollow stackings, in mV", "methods_and_checks": ["Plane-wave PAW DFT in VASP, for free-standing layers with static nuclei, each in its method's own structure. Any values in HSE06 or the RPA are instead single points on the r²SCAN+rVV10 structures. Each layer's type of structure is assumed, and it may never have been made in that form. r²SCAN+rVV10's steps are 10% off measured ones in bilayers and 20% in thicker stacks, for BN and dichalcogenides. It puts MoS₂'s above those of WS₂, MoSe₂ and WSe₂, where the one study of all four puts it lowest. Barriers, binding energies and gaps weren't checked against measurements, and the one wall's width that was is 51% too large. "], "members": [{"member": "−4% strain", "r²SCAN+rVV10": 14.3, "LDA": 38.5, "HSE06-D3(BJ)": 9.9}, {"member": "−2% strain", "r²SCAN+rVV10": 22.5, "LDA": 56.3, "HSE06-D3(BJ)": 18.2}, {"member": "0% strain", "r²SCAN+rVV10": 33.5, "LDA": 77.8, "HSE06-D3(BJ)": 28.9}, {"member": "+2% strain", "r²SCAN+rVV10": 46.5, "LDA": 99.4, "HSE06-D3(BJ)": 42.3}, {"member": "+4% strain", "r²SCAN+rVV10": 61.4, "LDA": 115.9, "HSE06-D3(BJ)": 59.1}], "agreement": {"margin": 1.0, "all methods": {"on_each_member's_sign": {"agree": 5, "disagree": 0}, "on_each_pair's_order": {"agree": 10, "disagree": 0}}, "LDA against r²SCAN+rVV10": {"on_each_member's_sign": {"agree": 5, "disagree": 0}, "on_each_pair's_order": {"agree": 10, "disagree": 0}, "mean_difference": 41.9, "mean_absolute_difference_as_percent_of_the_mean_size": 117.7, "mean_absolute_difference_in_changes_between_members_as_percent_of_their_mean_size": 67.4}, "HSE06-D3(BJ) against r²SCAN+rVV10": {"on_each_member's_sign": {"agree": 5, "disagree": 0}, "on_each_pair's_order": {"agree": 10, "disagree": 0}, "mean_difference": -3.96, "mean_absolute_difference_as_percent_of_the_mean_size": 11.1, "mean_absolute_difference_in_changes_between_members_as_percent_of_their_mean_size": 4.1}}}, {"quantity": "the barrier to sliding out of the lower hollow, in meV per cell"}, {"quantity": "the binding energy, in meV/Å²"}, {"quantity": "the spacing in the lower hollow, in Å", "methods_and_checks": ["Plane-wave PAW DFT in VASP, for free-standing layers with static nuclei, each in its method's own structure. Any values in HSE06 or the RPA are instead single points on the r²SCAN+rVV10 structures. Each layer's type of structure is assumed, and it may never have been made in that form. r²SCAN+rVV10's steps are 10% off measured ones in bilayers and 20% in thicker stacks, for BN and dichalcogenides. It puts MoS₂'s above those of WS₂, MoSe₂ and WSe₂, where the one study of all four puts it lowest. Barriers, binding energies and gaps weren't checked against measurements, and the one wall's width that was is 51% too large. "], "members": [{"member": "−4% strain", "r²SCAN+rVV10": 3.203, "LDA": 2.866}, {"member": "−2% strain", "r²SCAN+rVV10": 3.161, "LDA": 2.799}, {"member": "0% strain", "r²SCAN+rVV10": 3.107, "LDA": 2.707}, {"member": "+2% strain", "r²SCAN+rVV10": 3.045, "LDA": 2.611}, {"member": "+4% strain", "r²SCAN+rVV10": 2.957, "LDA": 2.511}], "agreement": {"margin": 0.005, "all methods": {"on_each_member's_sign": {"agree": 5, "disagree": 0}, "on_each_pair's_order": {"agree": 10, "disagree": 0}}, "LDA against r²SCAN+rVV10": {"on_each_member's_sign": {"agree": 5, "disagree": 0}, "on_each_pair's_order": {"agree": 10, "disagree": 0}, "mean_difference": -0.396, "mean_absolute_difference_as_percent_of_the_mean_size": 12.8, "mean_absolute_difference_in_changes_between_members_as_percent_of_their_mean_size": 47.7}}}, {"quantity": "the gap in the hollow that is lower in r²SCAN+rVV10, in eV", "methods_and_checks": ["Plane-wave PAW DFT in VASP, for free-standing layers with static nuclei, each in its method's own structure. Any values in HSE06 or the RPA are instead single points on the r²SCAN+rVV10 structures. Each layer's type of structure is assumed, and it may never have been made in that form. r²SCAN+rVV10's steps are 10% off measured ones in bilayers and 20% in thicker stacks, for BN and dichalcogenides. It puts MoS₂'s above those of WS₂, MoSe₂ and WSe₂, where the one study of all four puts it lowest. Barriers, binding energies and gaps weren't checked against measurements, and the one wall's width that was is 51% too large. "], "members": [{"member": "−4% strain", "r²SCAN+rVV10": 0.745, "LDA": 0.242, "HSE06": 1.103}, {"member": "−2% strain", "r²SCAN+rVV10": 0.864, "LDA": 0.382, "HSE06": 1.223}, {"member": "0% strain", "r²SCAN+rVV10": 0.957, "LDA": 0.495, "HSE06": 1.318}, {"member": "+2% strain", "r²SCAN+rVV10": 1.027, "LDA": 0.495, "HSE06": 1.389}, {"member": "+4% strain", "r²SCAN+rVV10": 0.921, "LDA": 0.391, "HSE06": 1.338}]}, {"quantity": "a lone shear wall's width in the continuum model, in nm", "methods_and_checks": ["Plane-wave PAW DFT in VASP, for free-standing layers with static nuclei, each in its method's own structure. Any values in HSE06 or the RPA are instead single points on the r²SCAN+rVV10 structures. Each layer's type of structure is assumed, and it may never have been made in that form. r²SCAN+rVV10's steps are 10% off measured ones in bilayers and 20% in thicker stacks, for BN and dichalcogenides. It puts MoS₂'s above those of WS₂, MoSe₂ and WSe₂, where the one study of all four puts it lowest. Barriers, binding energies and gaps weren't checked against measurements, and the one wall's width that was is 51% too large. "], "members": [{"member": "−4% strain", "r²SCAN+rVV10": 4.3, "LDA": 3.34}, {"member": "−2% strain", "r²SCAN+rVV10": 3.98, "LDA": 3.01}, {"member": "0% strain", "r²SCAN+rVV10": 3.6, "LDA": 2.69}, {"member": "+2% strain", "r²SCAN+rVV10": 3.22, "LDA": 2.37}, {"member": "+4% strain", "r²SCAN+rVV10": 2.82, "LDA": 2.09}]}]}